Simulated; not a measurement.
{"formula": "Ti9SnO20", "space_group": "C2/m", "property": "vacancy", "of": {"defect": "O vacancy", "site": ["O", "4i", 0.0625, 0, 0.2503], "charge": 0}, "method": {"name": "r²SCAN supercell, relaxed in a fixed cell", "program": "dft", "known_error": "In 25 pure metals the vacancy's energy was 0.3 eV from the measured one on average and up to 1.1 eV off, and O's in twelve oxides 0.8 eV and up to 1.9; no alloy or metallic compound was checked, and of magnetic compounds only two oxides, whose O vacancies were 0.3 and 0.9 eV too high."}, "notes": ["It is in a supercell of 120 atoms that repeats every 10.1 Å.", "In the compound the chemical potential of O is at most its element's, and wherever it is lower, the vacancy costs less by as much.", "Only the neutral defect was calculated, though in a crystal with a gap a charged one may cost less.", "An element's sites are numbered in the order in which the structure lists them.", "The values leave out spin–orbit coupling.", "The remaining notes are on the crystal's structure and ground state.", "The gap in r²SCAN is typically 20 to 30% too narrow, by our tests."], "values": {"formation_energy_with_its_atom_put_in_its_element_eV": 4.18, "the_same_with_no_atom_moved_eV": 5.58, "element_as": "O₂ molecules", "change_of_net_moment_muB": 0.0}, "structure": {"cell": {"a": 13.591, "b": 6.521, "c": 7.188, "beta": 94.26}, "sites": [["Ti", "2a", 0, 0, 0], ["Ti", "4i", 0.2007, 0, 0.189], ["Ti", "4i", 0.2067, 0, 0.6928], ["Ti", "4i", 0.4005, 0, 0.4037], ["Ti", "4i", 0.3999, 0, 0.906], ["Sn", "2c", 0, 0, 0.5], ["O", "4g", 0, 0.3058, 0], ["O", "4i", 0.0625, 0, 0.2503], ["O", "4i", 0.139, 0, 0.9441], ["O", "4i", 0.2603, 0, 0.4545], ["O", "4i", 0.3383, 0, 0.1401], ["O", "4i", 0.4611, 0, 0.6543], ["O", "8j", 0.1054, 0.201, 0.6063], ["O", "8j", 0.1989, 0.3051, 0.1995]], "relaxed_in": "r²SCAN", "starting_structure": "a calculated one from the Materials Project"}, "ground_state": {"method": "r²SCAN", "program": "dft", "energy_above_hull_meV_per_atom": 23, "magnetic_order": "none"}, "notes_on_the_results": {"notes": ["Of the sites that DFT relaxed, the cheapest is O2.", "Relaxing moves the nearest atoms: 2 Ti by 0.22 Å outwards on average; 1 Sn by 0.76 Å inwards. The distances that shorten by 0.4 Å or more, to under 3.6 Å, are 2 Sn–Ti from 3.62 to 3.16 Å and 4 O–Sn from 4.10 to 3.50 Å.", "The crystal's gap in r²SCAN is 2.27 eV, and the vacancy leaves 2.0 electrons in it, about 0.3 eV above the valence band.", "A learned potential (PET-OMat) gave DFT its first guesses. It also pushed the atoms around this vacancy to look for other minima, and the lowest that it reached in that way led DFT to the same energy as another starting structure. From the undistorted crystal, DFT reached the same energy. Also relaxed: O7, 0.05 eV higher (its largest move is Sn's 0.50 Å and its highest filled level lies about 0.8 eV above the valence band); O4, 0.41 eV higher (its largest move is Ti's 0.40 Å and its highest filled level lies about 2.3 eV above the valence band); O3, 0.42 eV higher (its largest move is Ti's 0.38 Å and its highest filled level lies about 2.3 eV above the valence band); O6, 0.60 eV higher; O5, 0.67 eV higher; O1, 0.96 eV higher; O8, 0.98 eV higher."]}, "run_times": {"this_property": ["The learned potential PET-OMat, relaxations of a supercell with a vacancy (119 atoms, 8 defect positions): 3.1 min on 16 vCPUs (Intel Xeon).", "r²SCAN relaxation in a fixed cell, 28 runs (6 k-points): from 57 s (119 atoms, 6 steps) to 7.3 min (119 atoms, spin-polarised, 19 steps) on 16 vCPUs, summing to 56 min.", "r²SCAN relaxation in a fixed cell, 2 runs (119 atoms, 6 k-points, spin-polarised): 6 s (3 steps) and 7 s (5 steps) on one H100 GPU.", "r²SCAN single point, 26 runs (119 atoms): from 55 s to 2.3 min (both of those: 6 k-points, spin-polarised) on 16 vCPUs, summing to 39 min.", "r²SCAN single point, 14 runs: from 11 s (30 atoms, 24 k-points) to 13 min (119 atoms, 6 k-points, spin-polarised) on 4 vCPUs, summing to 41 min.", "r²SCAN single point, 6 runs (119 atoms, 6 k-points, spin-polarised): 5 s each on one H100 GPU, summing to 31 s.", "Together these used 29 vCPU-hours and 44 s of an H100.", "Its runs, timed or not, include those on the perfect crystal, but not any shared ones behind its element's energy."]}}